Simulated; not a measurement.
{"formula": "NaCo3(HPO4)2(PO4)", "space_group": "C2/c", "property": "a calculation that gave no result", "of": {"calculation": "the dielectric response"}, "method": {"name": "the dielectric response, for the crystal as relaxed in r²SCAN+U (U = 2.3 eV on Co)", "program": "dft"}, "notes": ["Perturbation theory here doesn't take r²SCAN+U with spin. So this calculation moves atoms for the vibrations and the Born charges, and takes the electronic permittivity from HSE06, or failing that from PBEsol. It also repeats the whole in PBEsol, for comparison.", "The remaining notes are on the crystal's structure and ground state.", "In our tests on oxides, the gap in r²SCAN with a U missed measured ones by 0.5 eV on average, and was about as often too wide as too narrow.", "r²SCAN+U can choose the wrong magnetic order, or give one to a crystal that really has none."], "caution": "The crystal's structure or ground state is in some doubt; see the notes after the results.", "structure": {"cell": {"a": 11.87, "b": 12.093, "c": 6.539, "beta": 114.03}, "sites": [["Na", "4e", 0, 0.0445, 0.25], ["Co", "4e", 0, 0.7199, 0.25], ["Co", "8f", 0.2113, 0.1614, 0.6255], ["H", "8f", 0.1186, 0.4927, 0.8132], ["P", "4e", 0, 0.3156, 0.25], ["P", "8f", 0.2163, 0.1118, 0.1093], ["O", "8f", 0.0349, 0.2412, 0.4609], ["O", "8f", 0.108, 0.3911, 0.2683], ["O", "8f", 0.1426, 0.409, 0.8469], ["O", "8f", 0.1532, -0.0005, 0.5957], ["O", "8f", 0.1553, 0.1743, 0.8876], ["O", "8f", 0.215, 0.1792, 0.3048]], "relaxed_in": "r²SCAN+U (U = 2.3 eV on Co)", "starting_structure": "a calculated one from the Materials Project"}, "ground_state": {"method": "r²SCAN+U", "program": "dft", "energy_above_hull_meV_per_atom": 0, "magnetic_order": "antiferromagnetic", "kind_of_order_is_decided_in_this_method": false}, "notes_on_the_results": {"notes": ["It was stopped before it finished.", "The remaining notes are on the crystal's structure and ground state.", "The magnetic order is undecided, since the lowest states are too close to rank with confidence."]}, "run_times": {"this_calculation": ["r²SCAN+U finite-difference Γ-point phonons with their ground state, unfinished (42 atoms, 24 k-points, spin-polarised): 5.0 h on 16 vCPUs (Intel Xeon)."]}}